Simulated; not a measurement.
{"formula": "FeCo2InN", "space_group": "P4/mmm", "property": "relaxed structure and formation energy", "method": {"name": "r²SCAN", "program": "dft", "known_error": "On magnetic metals in our tests, it missed measured formation enthalpies by 0.08 eV per atom and volumes by 2% on average. Its competing phases and elements may have used any of our builds. Put on one zero, their energies agreed within 0.13 meV per atom in nine of ten, but about one magnetic run in fifty ended in another state."}, "notes": ["A learned potential took the relaxation's first steps, and DFT finished it. No distortion of lower symmetry was looked for, except any that an order of spins or orbitals brings, so the crystal may be unstable against one.", "The hull is built from a list of measured and predicted phases of these elements, in the same method. Most of those were relaxed by a learned potential and then loosely by DFT, which in a few left the potential's cell as it was.", "In our tests the cohesive energies of 22 transition metals missed by 0.4 eV per atom on average, and a compound carries its elements' errors in proportion.", "The states at the Fermi level are averaged over about 0.1 eV.", "Our list of phases has no other structure of this formula, so none was compared.", "A non-collinear magnetic order, of which none was calculated, may be lower.", "r²SCAN can give a metal moments that are too large, or that the real one lacks, and can choose the wrong order.", "r²SCAN puts the magnetic metals Cr, Fe and Co too low in energy beside many of their compounds, so this crystal's energy above the hull may be too high."], "values": {"formation_energy_eV_per_atom": 0.011, "energy_above_hull_meV_per_atom": 139, "cohesive_energy_eV_per_atom": 4.25, "band_gap_eV": 0.0, "states_at_fermi_level_per_eV_per_atom": 0.25, "unenhanced_sommerfeld_coefficient_mJ_per_K2_per_mol_of_atoms": 0.59, "density_g_per_cm3": 8.8, "volume_Å3_per_atom": 11.42, "magnetic_order": "ferromagnetic", "kind_of_order_is_decided_in_this_method": true, "net_moment_μB_per_formula_unit": 4.36, "dimensions_of_bonding": 3, "is_polar": false, "nearest_neighbours_Å": {"Fe–N": 1.91, "Co–N": 1.94, "Co–In": 2.72}, "neighbours": {"Fe": "2 N at 1.91 Å (180° apart), 8 Co at 2.72 Å and 4 In at 2.74 Å", "Co": "2 N at 1.94 Å (180° apart), 4 Fe at 2.72 Å, 4 In at 2.72 Å and 4 Co at 2.74 Å", "In": "8 Co at 2.72 Å and 4 Fe at 2.74 Å [cuboctahedron]", "N": "2 Fe at 1.91 Å and 4 Co at 1.94 Å [NFe₂Co₄ octahedron]"}, "shortest_distances_of_other_pairs_Å": {"Fe–Fe": 3.81, "In–In": 3.81}, "lowest_mixture_of_other_formulas": [{"formula": "Fe3Co4", "space_group": "I4/mmm", "share_of_atoms": 0.467, "formation_energy_eV_per_atom": -0.189, "structure_is_from": "Alexandria"}, {"formula": "InN", "space_group": "P6_3mc", "share_of_atoms": 0.4, "formation_energy_eV_per_atom": -0.1, "structure_is_from": "the Materials Project"}, {"formula": "Co", "share_of_atoms": 0.133}], "energy_above_that_mixture_meV_per_atom": 139}, "structure": {"cell": {"a": 3.87, "c": 3.811}, "sites": [["Fe", "1a", 0, 0, 0], ["Co", "2e", 0, 0.5, 0.5], ["In", "1c", 0.5, 0.5, 0], ["N", "1b", 0, 0, 0.5]], "relaxed_in": "r²SCAN", "before_relaxation": {"source": "a calculated one from the Alexandria database", "space_group": "P4/mmm", "cell": {"a": 3.862, "c": 3.874}, "sites": [["Fe", "1a", 0, 0, 0], ["Co", "2e", 0, 0.5, 0.5], ["In", "1c", 0.5, 0.5, 0], ["N", "1b", 0, 0, 0.5]]}}, "notes_on_the_results": {"notes": ["The formation energy is relative to ferromagnetic bcc Fe, ferromagnetic fcc Co (lower in r²SCAN than its usual form), tetragonal In and N₂ molecules.", "Its electrons could fill whole bands, but these overlap the next by at least 1.46 eV."]}, "run_times": {"relaxation_and_ground_state": ["The learned potential PET-OMat, first guess at the structure, which DFT may not use (5 atoms): 11 s on 4 vCPUs (AMD EPYC).", "r²SCAN single point, 20 runs: from 6 s (5 atoms, 588 k-points, light settings) to 64 s (10 atoms, 784 k-points, spin-polarised) on 4 vCPUs (Intel Xeon), summing to 8.0 min.", "r²SCAN single point (10 atoms, 300 k-points, spin-polarised, light settings): 10 s on 16 vCPUs (AMD EPYC).", "r²SCAN relaxation (5 atoms, 686 k-points, spin-polarised, 6 steps): 37 s on 4 vCPUs (Intel Xeon).", "r²SCAN relaxation, 3 runs (10 atoms, spin-polarised, 6 steps): from 11 s to 31 s (both of those: 384 k-points) on 16 vCPUs, summing to 57 s.", "r²SCAN single point (10 atoms, 216 k-points, spin-polarised, light settings): 35 s on 4 vCPUs (Intel Xeon).", "r²SCAN single point with band energies (5 atoms, 1,568 k-points, bands at 333 k-points, spin-polarised): 15 s on 16 vCPUs (Intel Xeon).", "Together these used 59 vCPU-minutes."]}}